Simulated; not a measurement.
{"formula": "C17H15N3O4S", "space_group": "P-1", "property": "point defect", "of": {"defect": "H vacancy", "site": ["H", "2i", 0.185, 0.682, 0.9205]}, "method": {"name": "r²SCAN+rVV10 supercell at one k-point, searched from several starting structures in PBEsol, corrected for its size, and set against HSE06's band edges", "program": "VASP 6.6.1, with our DFT code for the band edges and the permittivity, our DFT code for the search for higher spins, and pydefect 0.10.1 for the correction"}, "notes": ["The remaining notes are on the crystal's structure and ground state.", "In a crystal of molecules, the gap in r²SCAN+rVV10 was typically 35 to 45% narrower than by G₀W₀ in our tests."], "caution": "Some of these results are doubtful; see the notes after them.", "structure": {"cell": {"a": 7.159, "b": 9.186, "c": 12.96, "alpha": 67.66, "beta": 85.75, "gamma": 73.79}, "sites": [["C", "2i", 0.0143, 0.2734, 0.2995], ["C", "2i", 0.0929, 0.1124, 0.3527], ["C", "2i", 0.0783, 0.6198, 0.643], ["C", "2i", 0.185, 0, 0.2951], ["C", "2i", 0.2084, 0.3857, 0.6145], ["C", "2i", 0.2077, 0.7996, 0.9095], ["C", "2i", 0.2216, 0.5253, 0.5205], ["C", "2i", 0.2678, 0.3507, 0.9862], ["C", "2i", 0.2791, 0.2278, 0.6157], ["C", "2i", 0.2791, 0.288, 0.9029], ["C", "2i", 0.3124, 0.5082, 0.4256], ["C", "2i", 0.3692, 0.2118, 0.521], ["C", "2i", 0.3862, 0.3494, 0.4293], ["C", "2i", 0.3794, 0.8345, 0.058], ["C", "2i", 0.3865, 0.7719, 0.9745], ["C", "2i", 0.4346, 0.3198, 0.0474], ["C", "2i", 0.4548, 0.1936, 0.8809], ["H", "2i", 0.0911, 0.0599, 0.4432], ["H", "2i", 0.0224, 0.3278, 0.2099], ["H", "2i", 0.1035, 0.9101, 0.3084], ["H", "2i", 0.0794, 0.872, 0.9357], ["H", "2i", 0.1303, 0.4222, 1.0033], ["H", "2i", 0.1931, 0.0658, 0.2056], ["H", "2i", 0.2243, 0.8611, 0.8202], ["H", "2i", 0.185, 0.682, 0.9205], ["H", "2i", 0.2649, 0.121, 0.686], ["H", "2i", 0.3314, 0.9297, 0.3307], ["H", "2i", 0.2413, 0.9056, 0.0756], ["H", "2i", 0.3274, 0.6122, 0.3528], ["H", "2i", 0.4274, 0.0916, 0.5186], ["H", "2i", 0.427, 0.3693, 0.1118], ["H", "2i", 0.4622, 0.1426, 0.8173], ["O", "2i", 0.0534, 0.183, 0.8153], ["O", "2i", 0.0922, 0.57, 0.1395], ["O", "2i", 0.4582, 0.8161, 0.6654], ["O", "2i", 0.4779, 0.5575, 0.7422], ["N", "2i", 0.1145, 0.4475, 0.6928], ["N", "2i", 0.1403, 0.6659, 0.541], ["N", "2i", 0.49, 0.3236, 0.3341], ["S", "2i", 0.0689, 0.3296, 0.8248]], "relaxed_in": "r²SCAN+rVV10", "starting_structure": "a measured one from the Crystallography Open Database"}, "values": {"host_band_gap_eV": 2.93, "stable_charges": null, "transition_levels": [{"charges": "+1/0", "above_valence_band_eV": null, "below_conduction_band_eV": null}], "formation_energy_with_fermi_level_at_valence_band_top_eV": {"+1": 1.05, "0": 1.22}, "formation_energy_with_fermi_level_in_mid_gap_eV": 1.22, "growth_for_these_energies": {"chemical_potentials_from_elements_at_0_K_eV": {"H": -0.39}, "in_equilibrium_with": ["the phases into which the crystal would decompose, in its place", "elemental C", "solid H₂O from the Materials Project", "solid (NH₄)₂S₅ from the Materials Project", "solid (NH₄)₂S from OQMD", "solid (NH₄)₂CO₃·H₂O from OQMD"]}, "unpaired_electrons": {"+1": 0, "0": 1}}, "ground_state": {"method": "r²SCAN+rVV10", "program": "our DFT code", "energy_above_hull_meV_per_atom": 319, "magnetic_order": "none"}, "notes_on_the_results": {"notes": ["Charges from +3 to −1 were calculated, in a supercell of 160 atoms whose images lie 9.9 Å apart. There, at one mean-value k-point, away from Γ, VASP relaxed ten defect structures with PBEsol, and then, with r²SCAN+rVV10, the best at each charge that the defect held. A relaxation stops, often at its first step in the second functional, once it is predicted to gain under 4 meV more in the first or 8 meV in the second, and that gain is counted. One that runs out of steps may have up to 50 meV left. The size correction (after Kumagai and Oba) uses a static permittivity of 2.9 to 4.4 by axis. Of the two sites on which it settled, it is on the one that is lowest at a charge of +1, by 1.96 eV in PBEsol. Its other charges were started only there, and on another site its levels may differ. Of the 15 sites that H has, only three were calculated.", "Aligned by the mean electrostatic potential, HSE06's valence-band top lies 0.32 eV below r²SCAN+rVV10's, and its conduction-band bottom 0.43 eV above r²SCAN+rVV10's, whose gap is 2.18 eV with the supercell's settings. Unless it is said below, a deep level stays put while those edges move, so its depth changes by that edge's shift.", "At a charge of +1, its nearest C (at first 1.09 Å away) moves about 0.2 Å outwards. At a charge of 0, with one unpaired electron and 35% of the atoms' spin on one C, its nearest C (at first 1.09 Å away) moves about 0.15 Å outwards.", "By these energies the crystal can't form from H₂, N₂ and O₂ at 1000 K and 1 bar (−0.71 eV for H, −1.03 eV for N and −1.10 eV for O), so, of the growths that its competing phases allow, the one that needs the least of those gases is taken, whether or not it is the best. These energies put the crystal 319 meV per atom above its competing phases of other formulas, so it is taken as level with them, which narrows the chemical potentials' range or fixes them.", "Where a closed shell's last filled and first empty orbitals lay close in energy and were at least partly localised, our DFT code relaxed it in r²SCAN+rVV10 both without spin and as a triplet. For the charge of +1, where they lay 0.17 eV apart, the triplet puts a hole into the valence band, and so isn't counted as a state of the defect; its total energy is 0.31 eV higher than the closed shell's. For the charge of −1, where they lay 0.16 eV apart, the triplet puts an electron into the conduction band, and so isn't counted as a state of the defect; its total energy is 0.15 eV higher than the closed shell's. No state with opposed spins and no net moment was sought.", "For the charge of −1 the higher spin is passed over only for how its spread carriers are counted. With the true, wider gap the defect might hold them otherwise than in r²SCAN+rVV10, and that spin might then be the lower. So the energy at a charge of −1 turns on that, and isn't settled.", "The following capture's numbers are only for information, and aren't settled, since its level isn't. At a charge of +1 the defect can capture an electron from the conduction-band bottom, which frees 2.76 eV. The atoms then move, by 2.0 amu^½ Å in mass-weighted distance, and give 0.22 eV to phonons, so the emission peaks at 2.55 eV. Of that relaxation, 0.07 eV is the correction for the cell's size, mostly for the ions' polarisation beyond it. The motion and its forces are only those within the cell. By the forces that set off that motion, the phonons' mean energy is 109 meV. That makes the band 0.36 eV wide at half its height in the cold, and 0.37 eV at 300 K. The classical barrier to capture and the Huang–Rhys factor are too sensitive to the small forces that were left on the initial structure to be given. Any error in HSE06's gap passes into these energies. Stiff modes rule the phonons' mean energy, and far softer ones the atoms' motion, so a Huang–Rhys factor made from that energy couldn't be trusted. The electron is taken from its band's edge, though by this method it first traps itself in this crystal, by perhaps 0.18 eV, which would lower the zero-phonon line by as much. In our tests in GaN, this method's emission peaks were 0.15 to 0.9 eV too low.", "It didn't settle on every site, so a lower one may have been missed.", "This method gives each carrier all of its band edge's move from r²SCAN to HSE06, or none of it, though a carrier may really take a part. Carriers that several atoms near the defect share are given none, which may leave the calculated state too low at a charge of +1. Carriers in a wide orbital are given all of it, which raises the calculated state by 0.9 eV at a charge of −1, and may be too much. So the energy at a charge of −1 turns on that, and isn't settled. That leaves the list of stable charges and the level (+1/0) unsettled.", "These numbers aren't settled, and are only for information. The charges that came out stable are +1 and 0. With the Fermi level at the valence-band top, the formation energy came out at 4.89 eV at a charge of −1. Counted from the valence-band top, the runs put the level (+1/0) at 0.17 eV.", "No growth is in equilibrium with so unstable a crystal. Its own atoms' chemical potentials are on average 0.32 eV higher than those that are used, and one element's may be many times that, which would shift the formation energies, but not the levels.", "By this method, the last hole at a charge of +1 is bound hardly more deeply, if at all, than one that traps itself in the perfect crystal, which gains perhaps 0.16 eV with its self-interaction avoided. So it may belong or pass to the host, and that charge may not be stable. HSE06 often makes so wide a gap too narrow, by a few tenths of an eV or, in the widest, by over 2 eV, so levels may lie further from one edge or both than is given, and one just inside the true gap may be missed. The edges' error also passes into the formation energies of charged states, and of those with a shallow or localised carrier.", "The remaining notes are on the crystal's structure and ground state.", "Its volume ends 9% smaller than in the measured structure from which it began. The calculation leaves out thermal and zero-point expansion."], "on_the_method": {"known_error": "This sort of defect wasn't checked systematically, but donors' levels deeper than 0.1 eV were 0.4 eV from measured ones on average, and anion vacancies' 0.6 eV; formation energies were 0.5 eV off for Schottky and Frenkel pairs, nearly all in halides, and a like calculation of neutral oxygen vacancies was 0.8 eV off."}}, "run_times": {"this_property": ["Our DFT code, r²SCAN single point, 2 runs (80 atoms): 23 s (18 k-points) and 38 s (64 k-points) on 16 vCPUs (Intel Xeon).", "Our DFT code, r²SCAN single point with band energies, 4 runs (80 atoms): from 25 s (24 k-points, bands at 4 k-points) to 46 s (18 k-points, bands at 15 k-points) on 16 vCPUs (Intel Xeon), summing to 2.5 min.", "Our DFT code, HSE06 single point with band energies (80 atoms, 12 k-points, bands at 2 k-points): 5.9 min on 32 vCPUs (Intel Xeon).", "Our DFT code, r²SCAN DFPT Γ-point phonons, permittivity and Born charges with their ground state (80 atoms, 24 k-points, further k-points of its own for the field's response): 11 min on 16 vCPUs (Intel Xeon).", "pydefect, finite-size charge corrections, 11 runs: 2 to 4 s each on 4 vCPUs (AMD EPYC), summing to 36 s.", "Our DFT code, r²SCAN+rVV10 relaxation of a supercell's atoms, to compare its spins, 4 runs (159 atoms, 1 k-point): from 2.4 min (4 steps) to 16 min (spin-polarised, 8 steps) on 4 vCPUs (Intel Xeon), summing to 37 min.", "Its runs, timed or not, include those on the perfect crystal, and any on an element, but not those behind its hull of competing phases."]}}